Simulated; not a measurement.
{"formula": "Ca2Pd5InAl2", "space_group": "P4/mbm", "property": "orbital make-up of the electronic states", "method": {"name": "r²SCAN, with Löwdin's projections of the states", "program": "our DFT code", "known_error": "In our tests on 61 crystals, our DFT code and VASP agreed within 0.05 eV on a centre and 1 point on a share nine times in ten, but another choice of orbitals often changes a share by 10 to 60% of itself, and typically moves a centre by 0.1 eV, or by 0.3 for an early metal's d and 0.7 for a metal's p."}, "notes": ["Our DFT code projects the states on free atoms' orbitals, made orthogonal by Löwdin's method, and our own script averages over energy, so counts and shares are approximate.", "A shell's centre is the mean energy of the middle 80% of its filled states, over all its element's atoms, and its marks are the means around their 10% and 90% points. Its count includes its share of the bonds, so a formally empty shell has one too.", "Energies are from the Fermi level, and states are counted down to −12 eV, or −17 for In 5s, In 5p and Al 3p. A shell may have gaps between its marks, so its centre is a mean and needn't be a level. Weight in a distant band can pull a mark far out, and the centre too.", "Densities of states are of both spins, and are converged to about 5%, except beside narrow peaks and in dips. Those at the Fermi level are averaged over about 0.1 eV, so beside a steep edge they take in its tail.", "The rest of the states lies in shells that aren't named, such as most elements' outer s, or in no orbital, as between the atoms. Most metals' empty p shells aren't projected on, so their neighbours' counts and shares take in part of that weight.", "The empty d shell of Ca is projected on for the shares, and not for the counts.", "The d shell of Ca is wide enough to take in part of the neighbours' states, so its weight at the Fermi level can be too high.", "These states are calculated without spin–orbit coupling, which would split In 5p."], "structure": {"cell": {"a": 10.269, "c": 3.456}, "sites": [["Ca", "4g", 0.1762, 0.6762, 0], ["Pd", "2c", 0, 0.5, 0.5], ["Pd", "8j", 0.0636, 0.2096, 0.5], ["In", "2a", 0, 0, 0], ["Al", "4g", 0.3777, 0.8777, 0]], "relaxed_in": "r²SCAN", "starting_structure": "a calculated one from the Alexandria database"}, "values": {"filled_shells": {"Pd 4d": {"electrons_per_atom": 9.5, "centre_eV": -3.48, "lower_mark_eV": -4.9, "upper_mark_eV": -2.3}, "In 5s": {"electrons_per_atom": 1.2, "centre_eV": -6.11, "lower_mark_eV": -7.9, "upper_mark_eV": -2.0}, "In 5p": {"electrons_per_atom": 2.4, "centre_eV": -2.82, "lower_mark_eV": -5.8, "upper_mark_eV": -0.6}, "Al 3p": {"electrons_per_atom": 2.3, "centre_eV": -3.36, "lower_mark_eV": -5.9, "upper_mark_eV": -0.6}}, "states_at_the_fermi_level_per_eV_per_atom": 0.36, "mean_states_per_eV_per_atom_in_ranges_from_the_fermi_level": {"−1.5 to 0 eV": 0.33, "−0.3 to 0 eV": 0.28, "0 to 0.3 eV": 0.43, "0 to 1.5 eV": 0.46}, "shares_at_the_fermi_level_percent": {"Al 3p": 23, "Pd 4d": 23, "Ca 3d": 13, "In 5p": 9, "In 5s": 2, "the rest": 30}, "states_at_the_fermi_level_per_eV_per_atom_of_its_element": {"Ca 3d": 0.24, "Pd 4d": 0.16, "In 5s": 0.072, "In 5p": 0.31, "Al 3p": 0.42}}, "ground_state": {"method": "r²SCAN", "program": "our DFT code", "energy_above_hull_meV_per_atom": 64, "magnetic_order": "none"}, "notes_on_the_results": {"notes": ["Within 1.5 eV of the Fermi level the density of states, per eV and atom and averaged over about 0.1 eV, is highest (0.57) at +1.40 eV. Within 1.5 eV of the Fermi level it is lowest (0.25) at −0.60 eV."]}, "run_times": {"this_property": ["Our DFT code, r²SCAN single point with density of states, 2 runs (20 atoms, 160 k-points, 931-point k-mesh for the density of states): 62 to 74 s each on 16 vCPUs (Intel Xeon).", "Of these, the runs added for the analysis of the shells (methods run: r²SCAN) used 17 vCPU-minutes.", "Of these, the runs added for the analysis of the Fermi level (methods run: r²SCAN) used 20 vCPU-minutes.", "A calculation may also rest on runs that weren't added for it."]}}